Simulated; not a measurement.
{"formula": "K3La2TbSe6", "space_group": "C2/m", "property": "effective masses", "method": {"name": "r²SCAN+rVV10 without spin–orbit coupling or phonons, as the bare bands' conductivity masses, averaged over each edge's carriers at 300 K", "program": "Our DFT code and BoltzTraP2 26.3.1", "known_error": "We have no test with 4f electrons in the core, and in our tests against HSE06 with spin–orbit coupling, r²SCAN's mean masses were 8% off for the electrons of 12 semiconductors and 13% off for the holes of nine, which were mostly too light."}, "notes": ["A carrier's mass is the harmonic mean over directions.", "The distance to the next band is the least at one k-point, among the states within 0.1 eV of the edge.", "Real 4f levels, which are left out, can lie within the gap, and then take the place of a band edge.", "Coordinates of k are in the reciprocal axes of the conventional cell.", "The remaining notes are on the crystal's structure and ground state.", "Tb is calculated as trivalent, with its 4f electrons held in the core, so their moment and levels are left out. Its PAW file is pslibrary's, regenerated with an added f projector that was set by agreement with VASP.", "The gap in r²SCAN+rVV10 is usually too narrow, but the 4f levels that are left out, above all Pr's and Tb's, can really lie inside a wide gap, and make the real one narrower still."], "values": {"electron_mass_mₑ": 0.62, "electron_masses_by_direction_mₑ": {"along b": 0.58, "at 4° from a": 0.59, "at 4° from the normal to the ab plane": 0.7}, "electron_density_of_states_mass_mₑ": 1.4, "effective_density_of_conduction_states_at_300_K_per_cm3": 4.4e+19, "conduction_bottom_at": "zone-boundary point k = (0, 1, 0)", "distance_to_the_next_conduction_band_eV": 0.24, "hole_mass_mₑ": 0.98, "hole_masses_by_direction_mₑ": {"along a": 0.73, "along b": 0.74, "normal to the ab plane": 3.0}, "hole_density_of_states_mass_mₑ": 1.7, "effective_density_of_valence_states_at_300_K_per_cm3": 5.7e+19, "valence_top_at": "Γ", "distance_to_the_next_valence_band_eV": 0.0}, "structure": {"cell": {"a": 7.515, "b": 13.019, "c": 7.952, "beta": 108.39}, "sites": [["K", "2a", 0, 0, 0], ["K", "4g", 0, 0.3318, 0], ["La", "4h", 0, 0.1664, 0.5], ["Tb", "2d", 0, 0.5, 0.5], ["Se", "4i", 0.249, 0, 0.7133], ["Se", "8j", 0.2321, 0.3388, 0.7131]], "relaxed_in": "r²SCAN+rVV10", "starting_structure": "a calculated one from the Alexandria database"}, "ground_state": {"method": "r²SCAN+rVV10", "program": "our DFT code", "energy_above_hull_meV_per_atom": 5, "magnetic_order_without_4f_moments": "none"}, "notes_on_the_results": {"notes": ["Two bands meet at the valence top, to within 5 meV."]}, "run_times": {"this_property": ["Our DFT code, r²SCAN+rVV10 single point with band energies, 6 runs (12 atoms, 3×3×3 k-mesh): from 10 s (bands at 53 k-points) to 38 s (bands at 320 k-points) on 16 vCPUs (Intel Xeon), summing to 2.2 min.", "BoltzTraP2, band interpolation and Boltzmann transport (12 atoms, 8 bands, 756 irreducible k-points): 46 s on 4 vCPUs (AMD EPYC).", "Together these used 39 vCPU-minutes."]}}